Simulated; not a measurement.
{"formula": "RbAgZrTe3", "space_group": "P2_1/m", "property": "orbital make-up of the electronic states", "method": {"name": "r²SCAN+rVV10, with Löwdin's projections of the states", "program": "our DFT code", "known_error": "In our tests on 61 crystals, our DFT code and VASP agreed within 0.05 eV on a centre and 1 point on a share nine times in ten, but another choice of orbitals often changes a share by 10 to 60% of itself, and typically moves a centre by 0.1 eV, or by 0.3 for an early metal's d and 0.7 for a metal's p."}, "notes": ["Our DFT code projects the states on free atoms' orbitals, made orthogonal by Löwdin's method, and our own script averages over energy, so counts and shares are approximate.", "A shell's centre is the mean energy of the middle 80% of its filled states, over all its element's atoms, and its marks are the means around their 10% and 90% points. Its count includes its share of the bonds, so a formally empty shell has one too.", "Energies are from the valence-band top, and states are counted down to −12 eV, or −17 for Rb 4p, Zr 4d, Te 5s and Te 5p. A shell may have gaps between its marks, so its centre is a mean and needn't be a level. Weight in a distant band can pull a mark far out, and the centre too.", "The shares of the highest filled and the lowest empty state are means over any states that are degenerate with them. Those within 0.3 eV can differ, since a flatter band nearby can outweigh that state.", "The rest of the states lies in shells that aren't named, such as most elements' outer s, or in no orbital, as between the atoms. Most metals' empty p shells aren't projected on, so their neighbours' counts and shares take in part of that weight.", "These states are calculated without spin–orbit coupling, which would split Rb 4p and Te 5p, and could mix or swap the make-up of the band edges.", "The remaining notes are on the crystal's structure and ground state.", "The ground state's two gaps alone don't show whether spin–orbit coupling has inverted the bands.", "r²SCAN+rVV10 puts Cu's and Ag's filled d levels too high, so such a compound's gap is typically 0.6 to 1.1 eV too narrow, and can close.", "With spin–orbit coupling a gap in r²SCAN+rVV10 is usually too narrow, unless the bands are inverted, so it needn't be nearer the real one than the gap without."], "structure": {"cell": {"a": 8.987, "b": 4.237, "c": 10.872, "beta": 111.55}, "sites": [["Rb", "2e", 0.2422, 0.25, 0.2121], ["Ag", "2e", 0.4255, 0.25, 0.8992], ["Zr", "2e", 0.8025, 0.25, 0.3338], ["Te", "2e", 0.4074, 0.25, 0.6381], ["Te", "2e", 0.7638, 0.25, 0.0625], ["Te", "2e", 0.9539, 0.25, 0.6279]], "relaxed_in": "r²SCAN+rVV10", "starting_structure": "a calculated one, made by putting other elements into a structure from the Materials Project or the Crystallography Open Database and relaxing it with the learned potential PET-OMat"}, "values": {"filled_shells": {"Rb 4p": {"electrons_per_atom": 6.0, "centre_eV": -11.69, "lower_mark_eV": -12.0, "upper_mark_eV": -11.1}, "Ag 4d": {"electrons_per_atom": 9.9, "centre_eV": -4.64, "lower_mark_eV": -5.3, "upper_mark_eV": -3.0}, "Zr 4d": {"electrons_per_atom": 2.8, "centre_eV": -2.82, "lower_mark_eV": null, "upper_mark_eV": -1.2}, "Te 5s": {"electrons_per_atom": 1.8, "centre_eV": -11.09, "lower_mark_eV": -11.9, "upper_mark_eV": -8.9}, "Te 5p": {"electrons_per_atom": 4.7, "centre_eV": -2.54, "lower_mark_eV": -4.5, "upper_mark_eV": -1.0}}, "shares_within_0.3_eV_of_the_valence_band_top_percent": {"Te 5p": 74, "Zr 4d": 15, "Ag 4d": 9, "the rest": 2}, "shares_within_0.3_eV_of_the_conduction_band_bottom_percent": {"Zr 4d": 78, "Te 5p": 11, "Te 5s": 1, "Ag 4d": 1, "the rest": 9}, "shares_of_the_highest_filled_state_percent": {"Te 5p": 75, "Zr 4d": 16, "Ag 4d": 8, "the rest": 1}, "shares_of_the_lowest_empty_state_percent": {"Zr 4d": 80, "Te 5p": 8, "Te 5s": 1, "the rest": 11}}, "ground_state": {"method": "r²SCAN+rVV10", "program": "our DFT code", "energy_above_hull_meV_per_atom": 0, "magnetic_order": "none"}, "notes_on_the_results": {"notes": ["Part of Zr 4d lies far down, among the s bands, which pull its lower mark down to −7.4 eV, so that isn't given as a value.", "The highest energy at which Rb 4p holds most of the states is −11.37 eV, with no empty range between that and the next filled states."]}, "run_times": {"this_property": ["Our DFT code, r²SCAN+rVV10 single point with density of states (12 atoms, 84 k-points, 546-point k-mesh for the density of states): 76 s on 16 vCPUs (Intel Xeon)."]}}